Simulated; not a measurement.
{"formula": "SrLa2YCo", "space_group": "P4/mmm", "property": "relaxed structure and formation energy", "method": {"name": "r²SCAN", "program": "dft", "known_error": "On alloys and other crystals with few anions or none in our tests, it missed measured formation enthalpies by 0.05 eV per atom and volumes by 1.5% on average. Its competing phases and elements may have used any of our builds. Put on one zero, their energies agreed within 0.13 meV per atom in nine of ten, but about one magnetic run in fifty ended in another state."}, "notes": ["A learned potential took the relaxation's first steps, and DFT finished it. No distortion of lower symmetry was looked for, except any that an order of spins or orbitals brings, so the crystal may be unstable against one.", "The hull is built from a list of measured and predicted phases of these elements, in the same method. Most of those were relaxed by a learned potential and then loosely by DFT, which in a few left the potential's cell as it was.", "In our tests the cohesive energies of 22 transition metals missed by 0.4 eV per atom on average, and a compound carries its elements' errors in proportion.", "The states at the Fermi level are averaged over about 0.1 eV.", "Our list of phases has no other structure of this formula, so none was compared.", "r²SCAN puts the magnetic metals Cr, Fe and Co too low in energy beside many of their compounds, so one that has been made can seem unstable, most of all where that element is among its competing phases. In our tests, the formation energies of CoSb, Co₂P, Zr₂Co, HfCo₂, FeGe, FeSi and Cr₃Si lay about 0.1 to 0.2 eV per atom above measured ones, but those of Pt's alloys with Cr or Fe (CrPt₃, FePt, FePt₃ and Fe₃Pt) lay about as far below."], "values": {"formation_energy_eV_per_atom": 0.053, "energy_above_hull_meV_per_atom": 101, "cohesive_energy_eV_per_atom": 3.65, "band_gap_eV": 0.0, "states_at_fermi_level_per_eV_per_atom": 0.91, "unenhanced_sommerfeld_coefficient_mJ_per_K2_per_mol_of_atoms": 2.14, "density_g_per_cm3": 4.96, "volume_Å3_per_atom": 34.33, "magnetic_order": "none", "dimensions_of_bonding": 3, "is_polar": false, "nearest_neighbours_Å": {"La–Co": 2.74, "Y–Co": 2.87, "Sr–Y": 3.87}, "neighbours": {"Sr": "4 Y at 3.87 Å and 8 La at 3.96 Å [cuboctahedron]", "La": "2 Co at 2.74 Å (180° apart), 4 La at 3.87 Å, 4 Sr at 3.96 Å and 4 Y at 3.96 Å", "Y": "2 Co at 2.87 Å (180° apart) and 4 Sr at 3.87 Å", "Co": "4 La at 2.74 Å and 2 Y at 2.87 Å"}, "lowest_mixture_of_other_formulas": [{"formula": "La4Co", "space_group": "I4_1/amd", "share_of_atoms": 0.5, "formation_energy_eV_per_atom": -0.05, "structure_is_from": "Alexandria"}, {"formula": "YCo", "space_group": "R-3m", "share_of_atoms": 0.2, "formation_energy_eV_per_atom": -0.116, "structure_is_from": "the Materials Project"}, {"formula": "Sr", "share_of_atoms": 0.2}, {"formula": "Y", "share_of_atoms": 0.1}], "energy_above_that_mixture_meV_per_atom": 101}, "structure": {"cell": {"a": 5.471, "c": 5.735}, "sites": [["Sr", "1a", 0, 0, 0], ["La", "2e", 0, 0.5, 0.5], ["Y", "1c", 0.5, 0.5, 0], ["Co", "1d", 0.5, 0.5, 0.5]], "relaxed_in": "r²SCAN", "before_relaxation": {"source": "a calculated one from the Alexandria database", "space_group": "P4/mmm", "cell": {"a": 5.499, "c": 5.69}, "sites": [["Sr", "1a", 0, 0, 0], ["La", "2e", 0, 0.5, 0.5], ["Y", "1c", 0.5, 0.5, 0], ["Co", "1d", 0.5, 0.5, 0.5]]}}, "notes_on_the_results": {"notes": ["The formation energy is relative to fcc Sr (ferromagnetic in r²SCAN, unlike the real metal; the moments lower that metal by about 8 meV per Sr atom), double hcp La, hcp Y (ferromagnetic in r²SCAN, unlike the real metal; the moments lower that metal by about 40 meV per Y atom) and ferromagnetic fcc Co (lower in r²SCAN than its usual form).", "No lower state came from starting with parallel or opposed spins. The first, coarse run had moments, which died in the relaxation."]}, "run_times": {"relaxation_and_ground_state": ["The learned potential PET-OMat, first guess at the structure, which DFT may not use (5 atoms): 17 s on 4 vCPUs (AMD EPYC).", "r²SCAN single point, 10 runs (5 atoms): from 7 s (250 k-points, light settings) to 36 s (250 k-points, spin-polarised, light settings) on 4 vCPUs, summing to 3.3 min.", "r²SCAN relaxation, 2 runs (5 atoms, 250 k-points, spin-polarised, 5 steps): 9 to 13 s each on 16 vCPUs (AMD EPYC).", "r²SCAN single point with band energies (5 atoms, 250 k-points, bands at 128 k-points): 18 s on 4 vCPUs (AMD EPYC).", "Together these used 21 vCPU-minutes."]}}